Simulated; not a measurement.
{"formula": "Fe7Ni", "space_group": "Im-3m", "property": "vacancy", "of": {"defect": "Fe vacancy", "site": ["Fe", "6b", 0, 0.5, 0.5], "charge": 0}, "method": {"name": "r²SCAN supercell, relaxed in a fixed cell", "program": "dft", "known_error": "In 25 pure metals the vacancy's energy was 0.3 eV from the measured one on average and up to 1.1 eV off; no alloy or metallic compound was checked, and of magnetic compounds only two oxides, whose O vacancies were 0.3 and 0.9 eV too high."}, "notes": ["It is in a ferromagnetic supercell of 64 atoms that repeats every 9.9 Å.", "In the compound the chemical potential of Fe is at most its element's, and wherever it is lower, the vacancy costs less by as much.", "An element's sites are numbered in the order in which the structure lists them.", "The remaining notes are on the crystal's structure and ground state.", "r²SCAN puts the magnetic metals Cr, Fe and Co too low in energy beside many of their compounds, so one that has been made can seem unstable, most of all where that element is among its competing phases.", "r²SCAN can give a metal moments that are too large, or that the real one lacks, and can choose the wrong order."], "values": {"formation_energy_with_its_atom_put_in_its_element_eV": 1.88, "the_same_with_no_atom_moved_eV": 2.34, "element_as": "ferromagnetic bcc Fe (space group Im-3m)", "change_of_net_moment_muB": -1.6}, "structure": {"cell": {"a": 5.706}, "sites": [["Fe", "6b", 0, 0.5, 0.5], ["Fe", "8c", 0.25, 0.25, 0.25], ["Ni", "2a", 0, 0, 0]], "relaxed_in": "r²SCAN", "starting_structure": "a calculated one from the Open Quantum Materials Database"}, "ground_state": {"method": "r²SCAN", "program": "dft", "energy_above_hull_meV_per_atom": 2, "magnetic_order": "ferromagnetic"}, "notes_on_the_results": {"notes": ["Of the sites that DFT relaxed, the cheapest is Fe1.", "Relaxing moves the nearest atoms: 12 Fe by between 0.11 Å inwards and 0.03 Å outwards; 2 Ni by 0.05 Å outwards.", "A learned potential (PET-OMat) gave DFT its first guesses, and found no other low minimum by pushing the atoms around this vacancy. Also relaxed: Fe2, 0.42 eV higher (its largest move is Fe's 0.11 Å). That comparison is only on the relaxation's coarser k-points."]}, "run_times": {"this_property": ["The learned potential PET-OMat, relaxations of a supercell with a vacancy (63 atoms, 2 defect positions): 50 s on 16 vCPUs (AMD EPYC).", "r²SCAN relaxation in a fixed cell (63 atoms, 3×3×3 k-mesh, spin-polarised, 4 steps): 92 s on 4 vCPUs (AMD EPYC 9R45).", "r²SCAN relaxation in a fixed cell (63 atoms, 3×3×3 k-mesh, spin-polarised, 5 steps): 71 s on 16 vCPUs (Intel Xeon).", "r²SCAN relaxation in a fixed cell (64 atoms, 3×3×3 k-mesh, spin-polarised, 4 steps): 5 s on one H100 GPU.", "r²SCAN single point, 3 runs (spin-polarised): from 5 s (8 atoms, 6×6×6 k-mesh) to 4.9 min (63 atoms, 3×3×3 k-mesh) on 4 vCPUs (Intel Xeon), summing to 5.2 min.", "r²SCAN single point (63 atoms, 3×3×3 k-mesh, spin-polarised): 48 s on 16 vCPUs (Intel Xeon).", "r²SCAN single point (63 atoms, 6×6×6 k-mesh, spin-polarised): 9 s on one H100 GPU.", "Together these used 72 vCPU-minutes and 14 s of an H100.", "Its runs, timed or not, include those on the perfect crystal, but not any shared ones behind its element's energy."]}}